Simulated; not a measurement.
{"formula": "ZrWSi", "space_group": "Pnma", "property": "optical response and colour of a metal", "method": {"name": "r²SCAN", "program": "dft", "known_error": "In our tests on 21 metals, its reflectance near 633 nm missed the measured one by 4 percentage points in the median, but by 19 to 28 in copper, TiN and AuAl₂, and in an earlier test by 38 in VN."}, "notes": ["The spectrum is that of independent particles, without local fields or spin–orbit coupling. The free electrons' damping isn't calculated, but taken as 0.1 eV. The transitions between bands are smeared by 0.1 eV, and their lifetimes, which would smooth peaks and dips, are left out.", "A reflectance is a flat surface's at normal incidence, and the colour is that of its mirror reflection in daylight. They and ε are means over polarisations. The film is free-standing and has that mean ε, and the sunlight is AM1.5G. The sphere is far smaller than the wavelength, and a value for a range is a mean over photon energy. The dip is the lowest clear local minimum from 390 to 750 nm, and its place is only rough.", "The lowest plasmon is taken as the first energy at which ε₁ rises through zero with an ε₂ under 2, or under 5 if that zero is sharp. The strongest peak of energy loss can lie far higher. Over 8 eV ε₁ often grazes zero, so the plasmon can be many eV wide, and another zero could have counted. Its energy hasn't been tested against measurement."], "values": {"unscreened_plasma_energy_of_free_electrons_eV": 3.29, "least_unscreened_plasma_energy_over_polarisations_eV": 2.91, "polarisation_of_plasmon_and_onset": "along a", "lowest_plasmon_eV": 19.98, "interband_onset_eV": null, "reflectance_percent": {"450 nm": 48, "550 nm": 52, "633 nm": 52, "650 nm": 52}, "permittivity_at_633_nm": {"ε1": 5.5, "ε2": 22}, "dip_in_reflectance": {"wavelength_nm": 400, "reflectance_percent": 46}, "interband_ε2": {"0.5 eV": 69, "0.75 eV": 42, "1 eV": 31, "1.25 eV": 28, "1.5 eV": 22, "2 eV": 21, "3 eV": 15, "5 eV": 11}, "colour_CIELAB": {"L*": 77, "a*": -2, "b*": 3, "C*": 4}, "sunlight_absorbed_by_an_opaque_piece_percent": 45, "daylight_through_a_10_nm_film_percent": 21, "width_of_hyperbolic_range_eV": 0.0, "absorption_of_a_small_sphere_in_water_um2_per_um3": {"400 to 700 nm": 12, "700 to 1350 nm": 5.0}, "mean_interband_ε2_from_800_to_2500_nm": 36}, "structure": {"cell": {"a": 6.951, "b": 3.544, "c": 8.202}, "sites": [["Zr", "4c", 0.0407, 0.25, 0.167], ["W", "4c", 0.1305, 0.25, 0.5591], ["Si", "4c", 0.2573, 0.25, 0.8598]], "relaxed_in": "r²SCAN", "starting_structure": "a calculated one, made by putting other elements into a structure from the Materials Project or the Crystallography Open Database and relaxing it with the learned potential PET-OMat"}, "ground_state": {"method": "r²SCAN", "program": "dft", "energy_above_hull_meV_per_atom": 0, "magnetic_order": "none"}, "notes_on_the_results": {"notes": ["The free electrons' plasma energy is 3.29 eV (3.7 along a, 2.9 along b and 3.2 along c). The plasmon is given for light polarised along a, where the crystal conducts best. That polarisation's ε₁ first rises through zero at 1.44 eV, but with an ε₂ of 23 that is too damped to count as a plasmon. The lowest zero that is sharp, or has little loss, is the plasmon at 19.98 eV.", "For light polarised along a, the ε₂ of the transitions between bands is already over 1 at 0.3 eV, the lowest energy that is looked at, so no onset is given. A clear window, in which it stays under 1 just above the plasmon, is looked for only where the plasmon lies under 5 eV.", "At 633 nm, depending on the polarisation, it reflects 53% along a, 52% along b and 51% along c, a contrast of 2 points.", "The absorption of a small sphere of it in water has no strong, clear peak between 0.5 and 5 eV, but rises to 47 μm² per μm³ by 5 eV. The sphere's plasmon needs ε₁ near −3.5 and a small ε₂.", "From 5.96 eV to 7.76 eV, ε₁ is negative for one polarisation and positive for another, and that is the widest of several such stretches. But to count as hyperbolic it has to be larger in size than ε₂ in both, and no such range is 0.05 eV wide. Within that stretch it comes nearest at 7.51 eV, where ε is −2.0 + 9.1i along a, −0.54 + 7.3i along b and 2.1 + 10i along c."]}, "run_times": {"this_property": ["r²SCAN single point with independent-particle optics (12 atoms, 288 k-points, 144-point k-mesh for the optics, 163 bands, k·p interpolation between the k-points): 2.1 min on 4 vCPUs (AMD EPYC)."]}}